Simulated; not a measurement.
{"formula": "AgGa2Sn2", "space_group": "P4/mbm", "property": "relaxed structure and formation energy", "method": {"name": "r²SCAN", "program": "dft", "known_error": "On alloys and other crystals with few anions or none in our tests, it missed measured formation enthalpies by 0.05 eV per atom and volumes by 1.5% on average. Its competing phases and elements may have used any of our builds. Put on one zero, their energies agreed within 0.13 meV per atom in nine of ten, but about one magnetic run in fifty ended in another state."}, "notes": ["A learned potential took the relaxation's first steps, and DFT finished it. No distortion of lower symmetry was looked for, except any that an order of spins or orbitals brings, so the crystal may be unstable against one.", "The values with spin–orbit coupling rest on a further run, with no atom moved. All the others leave it out.", "The hull is built from a list of measured and predicted phases of these elements, in the same method. Most of those were relaxed by a learned potential and then loosely by DFT, which in a few left the potential's cell as it was.", "In our tests the cohesive energies of 22 transition metals missed by 0.4 eV per atom on average, and a compound carries its elements' errors in proportion.", "The states at the Fermi level are averaged over about 0.1 eV.", "The formation energy is relative to fcc Ag, α-Ga and grey Sn.", "Our list of phases has no other structure of this formula, so none was compared.", "r²SCAN puts grey tin, the reference for Sn, about 0.1 eV per atom too far below white tin, the metal (against the real difference in Mehl et al., arXiv:2010.07168). So a metal's formation energy can be about 0.1 eV too high for each Sn atom, as our fit to measured intermetallics also finds, with a wide scatter. That changes its energy above the hull only where elemental Sn is a competing phase."], "structure": {"cell": {"a": 7.079, "c": 4.345}, "sites": [["Ag", "2a", 0, 0, 0], ["Ga", "4g", 0.1298, 0.6298, 0], ["Sn", "4h", 0.3168, 0.8168, 0.5]], "relaxed_in": "r²SCAN", "before_relaxation": {"source": "a calculated one from the Alexandria database", "space_group": "P4/mbm", "cell": {"a": 7.098, "c": 4.465}, "sites": [["Ag", "2a", 0, 0, 0], ["Ga", "4g", 0.1333, 0.6333, 0], ["Sn", "4h", 0.3222, 0.8222, 0.5]]}}, "values": {"formation_energy_eV_per_atom": 0.188, "energy_above_hull_meV_per_atom": 192, "cohesive_energy_eV_per_atom": 2.83, "band_gap_eV": 0.0, "states_at_fermi_level_per_eV_per_atom": 0.41, "unenhanced_sommerfeld_coefficient_mJ_per_K2_per_mol_of_atoms": 0.96, "density_g_per_cm3": 7.39, "volume_Å3_per_atom": 21.77, "magnetic_order": "none", "formation_energy_with_spin_orbit_eV_per_atom": 0.191, "band_gap_with_spin_orbit_eV": 0.0, "states_at_fermi_level_with_spin_orbit_per_eV_per_atom": 0.41, "dimensions_of_bonding": 3, "is_polar": false, "nearest_neighbours_Å": {"Ga–Ga": 2.6, "Ag–Ga": 2.78, "Ga–Sn": 2.87}, "neighbours": {"Ag": "4 Ga at 2.78 Å and 8 Sn at 3.38 Å [distorted cuboctahedron]", "Ga": "1 Ga at 2.60 Å, 2 Ag at 2.78 Å and 6 Sn (2 at 2.87 and 4 at 3.13 Å)", "Sn": "6 Ga (2 at 2.87 and 4 at 3.13 Å), 4 Ag at 3.38 Å and 5 Sn (4 at 3.66 and 1 at 3.67 Å)"}, "lowest_mixture_of_other_formulas": [{"formula": "Sn", "share_of_atoms": 0.4}, {"formula": "Ga", "share_of_atoms": 0.333}, {"formula": "Ag3Ga", "space_group": "R3", "share_of_atoms": 0.267, "formation_energy_eV_per_atom": -0.014, "structure_is_by_analogy": true}], "energy_above_that_mixture_meV_per_atom": 192}, "notes_on_the_results": {"notes": ["No moments survive from a start with parallel spins."]}, "run_times": {"relaxation_and_ground_state": ["The learned potential PET-MAD, first guess at the structure, which DFT may not use (10 atoms): 16 s on 4 vCPUs (AMD EPYC).", "r²SCAN single point, 4 runs (10 atoms): from 10 s (48 k-points, spin-polarised) to 19 s (400 k-points) on 4 vCPUs (Intel Xeon), summing to 54 s.", "r²SCAN relaxation (10 atoms, 180 k-points, 6 steps): 9 s on 16 vCPUs (Intel Xeon).", "r²SCAN single point with band energies (10 atoms, 192 k-points, bands at 128 k-points): 9 s on 16 vCPUs (Intel Xeon).", "r²SCAN single point with density of states (10 atoms, 108 k-points, 864-point k-mesh for the density of states): 28 s on 4 vCPUs (Intel Xeon).", "r²SCAN+SOC single point with density of states (10 atoms, 108 k-points, 864-point k-mesh for the density of states): 29 s on 16 vCPUs (Intel Xeon).", "Together these used 19 vCPU-minutes."]}}